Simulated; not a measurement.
{"step": "Ru(MeCp)* → Ru(cyclo[C(CH2)CHCHCHCH])* + H*", "abbreviations": {"MeCp": "methylcyclopentadienyl, C6H7"}, "face": "Ru(0001)", "about": "Part of a network of reactions for the thermal atomic layer deposition of Ru on itself. The slab was cut from the crystal at rev-vdW-DF2's lattice (a = 2.711, c = 4.276 Å), and is 6.4 Å thick, with its lowest 50% of atoms held. In rev-vdW-DF2's tests of this slab with Cl, CO and an adatom, a finer k-mesh than the energies' moved an energy of adsorption by up to 0.01 eV (0.5%), a wider cell (where the site was the same) by 0.01 eV (0.6%), and more held layers by 0.07 eV (3.3%), where the percentages are of those energies' mean size.", "method": "Plane-wave PAW DFT in our DFT code. rev-vdW-DF2 made the structures and vibrations, from starts that learned potentials proposed, and r²SCAN+rVV10, optB88-vdW and RPBE are single points on those structures. optB88-vdW is close kin to rev-vdW-DF2, so their agreement shows little, and RPBE has no dispersion, so it binds large fragments too weakly. A star marks what is adsorbed. Each fragment is alone in its cell on a clean face, where a film that grows is crowded and rough. Energies are electronic, with no zero-point energy unless they say so. The slab is Ru64, with its lowest 32 atoms held, in a cell of 1.02 nm² by 25 Å, with a dipole correction. Its k-mesh is 2×2 shifted for structures and 3×3 shifted for energies, which are extrapolated from a Gaussian smearing of 0.2 eV. Each energy had a search for lower electronic states. rev-vdW-DF2's also tested for a magnet, and the other methods have spin only where it found one. Wavenumbers are with the slab held still, so by the reduced mass the stretch of a bond to one of its atoms is too low, by up to about half where that atom is much the lighter. Reactants and products are each at their lowest found, and apart, from runs that aren't among those timed here. Atoms count as bonded within 1.22 times the sum of their covalent radii plus 0.1 Å, and hollows of different stacking aren't told apart.", "search": "The learned potential PET-MAD began 18 scans and 40 guesses with the bonds half made, and refined the lowest, which it also tried at 24 other places. Another learned potential climbed from 32 copies of the lowest tops. DFT tried 2 of the lowest paths, and a lower one may exist. Moves between sites and conformers are taken to be faster than the step. One calculator jumped between all these structures, which is the likely cause of any warning on its trajectory's energy.", "known_errors": ["Against 15 barriers of small molecules on Ru, Rh, Ir and NiAl, derived from measurements (three are those of functionals that match molecular beams, one of them RPBE), the mean absolute error was 0.41 eV (46% of the mean size) in rev-vdW-DF2, 0.50 (55%) in r²SCAN+rVV10, 0.35 (39%) in optB88-vdW and 0.16 (18%) in RPBE. On average rev-vdW-DF2 put the 7 from the gas 0.56 eV (77%) too low, the 5 splittings on the surface 0.29 eV (31%) too low and the 3 recombinations 0.28 eV (22%) too high. In rev-vdW-DF2, 29 differences between them of over 0.2 eV (0.87 on average) were 58% off, and 86% had the right sign. So rev-vdW-DF2 missed our pass mark (0.2 eV and 25%, with differences under 50% off and 85% right in sign). RPBE met it. Trends between faces are barely tested. No measured case had a halogen, a precursor or a large ligand, or was on Mo or a silicide.", "In all 26 whole reactions that were checked against tabulated enthalpies (of metal halides, carbonyls and RuO₄), all four methods put the way from the gaseous precursor to the film too far uphill, by a mean 1.6 to 1.9 eV a molecule (47% to 57% of the mean size). Their spread doesn't show this error, and how it's shared among the steps is unknown.", "A random 162 steps were searched again on PET-MAD alone, about three times as hard and from another seed. In rev-vdW-DF2 its top was over 0.1 eV lower (about 14% of a typical barrier) in 24, and that much higher in 11. Only 10 of the lower ones were converged saddles that lead to the products, and those were at most 0.5 eV lower.", "As a test of the program alone, VASP made r²SCAN+rVV10 single points on the same structures for 1099 steps of smaller fragments without spin. Its barriers differed from our DFT code's by a mean 0.004 eV (0.6% of their mean size), and by at most 0.03."], "outcome": "The top is a saddle that was converged on DFT's forces, with a negative curvature along its mode. DFT relaxations from its two sides gave the structures before and after it. Those could stop at 0.05 eV/Å, so either may be a shelf and no true minimum.", "top_above_the_reactants_eV": {"rev-vdW-DF2": 0.76, "r²SCAN+rVV10": 0.75, "optB88-vdW": 0.87, "RPBE": 1.12, "range": "0.37 eV, 42% of their mean size (0.12 eV without RPBE)"}, "reaction_energy_eV": {"rev-vdW-DF2": -0.07, "r²SCAN+rVV10": -0.21, "optB88-vdW": 0.14, "RPBE": 0.47, "range": "0.68 eV, 306% of their mean size (0.35 eV without RPBE)", "signs": "differ"}, "rates": {"about": "By transition-state theory, at kT/h over the highest in free energy of the top and the two sides, with no tunnelling, diffusion or count of equivalent paths. Where two fragments meet, a constant is per site, and is to be multiplied by both coverages. The adsorbate's atoms vibrate harmonically on a rigid slab, with imaginary modes and those under 50 cm⁻¹ raised to that, which understates the entropy of what is loosely bound.", "°C": [200, 300, 400], "forward": {"rev-vdW-DF2_zero_point_change_to_the_top_eV": -0.18, "rev-vdW-DF2_prefactor_over_the_top_at_300_°C_per_s": "7.9e+11", "log10_rate_constant_per_s": {"rev-vdW-DF2": [5.6, 6.7, 7.6], "r²SCAN+rVV10": [5.7, 6.8, 7.6], "optB88-vdW": [4.4, 5.8, 6.7], "RPBE": [1.8, 3.6, 4.9], "range": [3.9, 3.2, 2.7], "range_without_RPBE": [1.3, 1.0, 0.9]}}, "backward": {"rev-vdW-DF2_zero_point_change_to_the_top_eV": 0.01, "rev-vdW-DF2_prefactor_over_the_top_at_300_°C_per_s": "2.7e+13", "log10_rate_constant_per_s": {"rev-vdW-DF2": [4.4, 6.0, 7.2], "r²SCAN+rVV10": [3.0, 4.8, 6.2], "optB88-vdW": [5.4, 6.9, 7.9], "RPBE": [6.4, 7.7, 8.6], "range": [3.4, 2.9, 2.4], "range_without_RPBE": [2.4, 2.1, 1.7]}}}, "in_rev-vdW-DF2": {"apart": {"Ru(MeCp)*": "Ru to 3 Ru", "Ru(cyclo[C(CH2)CHCHCHCH])*": "Ru to 3 Ru; C to 3 Ru", "H*": "H to 3 Ru"}, "along_the_path": {"before": {"eV_against_the_top_on_the_structures_mesh": -0.79, "parting_C2–H4_Å": 1.1, "bonded": "Ru to 3 Ru"}, "top": {"eV_against_the_top_on_the_structures_mesh": 0.0, "parting_C2–H4_Å": 1.58, "bonded": "Ru to 3 Ru; C to 1 Ru; H to 1 Ru"}, "after": {"eV_against_the_top_on_the_structures_mesh": -0.65, "parting_C2–H4_Å": 2.81, "bonded": "Ru to 3 Ru; C to 1 Ru; H to 3 Ru"}}, "at_the_top": {"bonds_to_the_slab_Å": {"Ru1–Ru(s)": [2.37, 2.51, 2.53], "C2–Ru(s)": [2.39], "H4–Ru(s)": [1.71]}, "own_bonds_Å": {"Ru1–C6": 2.31, "C2–C6": 1.47, "Ru1–C7": 2.26, "C6–C7": 1.44, "Ru1–C9": 2.25, "C7–C9": 1.43, "Ru1–C11": 2.25, "C9–C11": 1.43, "Ru1–C13": 2.27, "C6–C13": 1.44, "C11–C13": 1.43}, "bader_charge_e": -0.04, "bader_charges_e": {"Ru1": 0.23, "C2": -0.13, "C6": -0.05, "C7": -0.1, "C9": -0.1, "C11": -0.1, "C13": -0.11}, "work_function_eV": {"clean": 5.3, "with_it": 4.26}, "d_band_centre_of_the_bonded_atoms_when_clean_eV": -1.46, "largest_move_of_a_slab_atom_Å": 0.14, "wavenumbers_cm-1": "952i 57 74 85 102 136 162 251 278 306 327 347 451 547 600 647 711 777 797 807 842 864 905 982 1015 1031 1043 1081 1218 1222 1316 1355 1377 1395 1440 1639 2964 3015 3135 3137 3147 3158", "structure_Å": "Ru1 0.00 0.00 1.83; C2 -2.88 1.60 2.48; H3 -3.82 1.33 3.00; H4 -3.46 0.65 1.37; H5 -2.80 2.70 2.47; C6 -1.71 0.94 3.07; C7 -0.45 1.56 3.39; H8 -0.21 2.62 3.26; C9 0.42 0.57 3.96; H10 1.44 0.74 4.30; C11 -0.28 -0.67 3.96; H12 0.12 -1.63 4.30; C13 -1.57 -0.45 3.39; H14 -2.34 -1.21 3.25; Ru(s) -1.57 -0.83 0.02; Ru(s) 1.35 -0.82 0.06; Ru(s) -0.12 1.74 0.03; Ru(s) -2.86 1.63 0.10"}}, "run_times": ["a search for a fragment's poses with the learned potential PET-MAD (78 atoms): 419 s on 16 vCPUs (Intel Xeon).", "a search for a step's saddles with the learned potential PET-MAD (78 atoms): 778 s on 16 vCPUs (AMD EPYC).", "rev-vdW-DF2 search for a saddle and its ends in our DFT code, with the learned potential PET-MAD choosing the steps (78 atoms): 733 s on 16 vCPUs (AMD EPYC).", "rev-vdW-DF2 relaxation of a slab in our DFT code (64 atoms): 29 s on 16 vCPUs (AMD EPYC).", "rev-vdW-DF2 single point on a slab in our DFT code, with a search for lower electronic states, 3 runs (64 to 78 atoms): 18 to 319 s each on 16 vCPUs (AMD EPYC).", "r²SCAN+rVV10 single point on a slab in our DFT code, with a search for lower electronic states, 2 runs (64 to 78 atoms): 115 to 553 s each on 16 vCPUs (AMD EPYC, Intel Xeon).", "optB88-vdW single point on a slab in our DFT code, with a search for lower electronic states, 2 runs (64 to 78 atoms): 35 to 64 s each on 16 vCPUs (AMD EPYC).", "RPBE single point on a slab in our DFT code, with a search for lower electronic states, 2 runs (64 to 78 atoms): 31 to 85 s each on 16 vCPUs (AMD EPYC).", "searches for saddles and their ends with a learned potential, and not DFT (78 atoms): 19 s on one shared H100.", "rev-vdW-DF2 force constants of an adsorbate by finite differences in our DFT code, 3 runs (78 atoms): 448 to 1,714 s each on 16 vCPUs (AMD EPYC, Intel Xeon)."]}